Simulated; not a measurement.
{"formula": "Ti2VMo", "space_group": "F-43m", "property": "plasma frequency and Fermi velocity", "method": {"name": "r²SCAN", "program": "The DFT code and BoltzTraP2 26.3.1", "known_error": "In our tests on 28 metals, its plasma frequencies missed the measured ones by 13% in the median and were mostly too high, most of all in the magnets Fe and FeSn, at 1.7 and 2.6 times the measured."}, "notes": ["BoltzTraP2 interpolated the bands from 120 irreducible k-points. The sums over the Fermi surface are at 300 K, without spin–orbit coupling. The plasma frequency is Drude's, unscreened. All electrons are taken to have one mean free path λ, which isn't calculated. Correlations that make electrons heavier are left out.", "These are the figures of the magnetic order that is given, and can change much with that order.", "The remaining notes are on the crystal's structure and ground state.", "r²SCAN can give a metal moments that are too large, or that the real one lacks, and can choose the wrong order."], "values": {"plasma_frequency_eV": 5.77, "rms_fermi_velocity_1e5_m_per_s": 4.11, "resistivity_times_mean_free_path_1e-16_ohm_m2": 6.62, "spin_polarisation_of_current_percent": 16}, "structure": {"cell": {"a": 6.318}, "sites": [["Ti", "4a", 0, 0, 0], ["Ti", "4c", 0.25, 0.25, 0.25], ["V", "4b", 0.5, 0.5, 0.5], ["Mo", "4d", 0.75, 0.75, 0.75]], "relaxed_in": "r²SCAN", "starting_structure": "a calculated one from the Open Quantum Materials Database"}, "ground_state": {"method": "r²SCAN", "program": "dft", "energy_above_hull_meV_per_atom": 62, "magnetic_order": "ferrimagnetic"}, "notes_on_the_results": {"notes": ["The mean plasma frequency is 4.40 eV for the majority spin and 3.74 eV for the minority spin, which add in squares. In these sums the two spins have 0.57 and 0.62 states per eV and atom, with root-mean-square velocities of 4.51 and 3.69 × 10⁵ m/s. With one relaxation time, the current's spin polarisation is 16%, in favour of the majority spin."]}, "run_times": {"this_property": ["r²SCAN single point with band energies, 2 runs (4 atoms, 15×15×15 k-mesh, spin-polarised): 21 s (bands at 56 k-points) and 27 s (bands at 120 k-points) on 4 vCPUs (AMD EPYC).", "r²SCAN single point with band energies (4 atoms, 15×15×15 k-mesh, bands at 320 k-points, spin-polarised): 14 s on 16 vCPUs (AMD EPYC).", "BoltzTraP2, band interpolation and Boltzmann transport, 2 runs (4 atoms, 11 bands): 12 s (56 irreducible k-points) and 14 s (120 irreducible k-points) on 4 vCPUs (AMD EPYC).", "Together these used 8.7 vCPU-minutes."]}}